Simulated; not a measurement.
{"formula": "HfS2", "space_group": "R-3m", "property": "point defect", "of": {"defect": "Nb on Hf's site"}, "method": {"name": "r²SCAN+rVV10 supercell at one k-point, searched from several starting structures in PBEsol, corrected for its size, and set against HSE06's band edges", "program": "VASP 6.6.1, with our DFT code for the band edges and the permittivity, and pydefect 0.10.1 for the correction", "known_error": "Twenty donors' levels were 0.15 eV from measured ones on average, but the seven deeper than 0.1 eV were 0.4 off and the worst 1.4; formation energies were 0.5 eV off for Schottky and Frenkel pairs, nearly all in halides, and a like calculation of neutral oxygen vacancies was 0.8 eV off."}, "notes": ["Charges from +1 to −3 were calculated, in a supercell of 48 atoms whose images lie 10.3 Å apart. There, at one mean-value k-point, away from Γ, VASP relaxed 18 defect structures with PBEsol, and then, with r²SCAN+rVV10, the best at each charge that the defect held. A relaxation stops, often at its first step in the second functional, once it is predicted to gain under 4 meV more in the first or 8 meV in the second, and that gain is counted. One that runs out of steps may have up to 50 meV left. The size correction (after Kumagai and Oba) uses a static permittivity of 5 to 36 by axis.", "Where Nb has a partly filled d or f shell, its levels are less sure, since r²SCAN misplaces such a shell.", "The remaining notes are on the crystal's structure and ground state.", "The gap in r²SCAN+rVV10 is typically 20 to 30% too narrow, by our tests."], "caution": "Some of these results are doubtful; see the notes after them.", "structure": {"cell": {"a": 3.633, "c": 18.021}, "sites": [["Hf", "3a", 0, 0, 0], ["S", "6c", 0, 0, 0.2536]], "relaxed_in": "r²SCAN+rVV10", "starting_structure": "a calculated one from the Alexandria database"}, "values": {"host_band_gap_eV": 1.78, "stable_charges": [1, 0, -1], "transition_levels": [{"charges": "+1/0", "above_valence_band_eV": 1.06, "below_conduction_band_eV": 0.72, "kind": "electron localised at the defect"}, {"charges": "0/-1", "above_valence_band_eV": null, "below_conduction_band_eV": null}], "formation_energy_with_fermi_level_at_valence_band_top_eV": {"+1": -0.29, "0": 0.76, "-1": 2.36, "-2": 4.28}, "formation_energy_with_fermi_level_in_mid_gap_eV": 0.6, "growth_for_these_energies": {"favours_the_defect": "most", "chemical_potentials_from_elements_at_0_K_eV": {"Nb": -3.15, "Hf": -4.87}, "in_equilibrium_with": ["solid NbS₂ from the Materials Project"]}, "unpaired_electrons": {"+1": 0, "0": 1, "-1": 2}, "capture_of_a_carrier": {"charge_before": 0, "captures": "hole", "zero_phonon_line_eV": 1.06, "relaxation_energy_eV": 0.3, "mean_phonon_energy_meV": 32, "huang_rhys_factor": 9.5, "classical_barrier_to_nonradiative_capture_eV": 0.46, "emission_peak_if_radiative_eV": 0.75, "emission_width_at_300_K_eV": 0.31}}, "ground_state": {"method": "r²SCAN+rVV10", "program": "our DFT code", "energy_above_hull_meV_per_atom": 7, "magnetic_order": "none"}, "notes_on_the_results": {"notes": ["Aligned by the mean electrostatic potential, HSE06's valence-band top lies 0.31 eV below r²SCAN+rVV10's, and its conduction-band bottom 0.18 eV above r²SCAN+rVV10's, whose gap is 1.28 eV with the supercell's settings. These values leave out spin–orbit coupling, which hardly changes the ground state's gap. Unless it is said below, a deep level stays put while those edges move, so its depth changes by that edge's shift.", "At the level (+1/0) the electron is localised on a single Nb (one with 6 S neighbours). Its energy is taken from the orbital that it fills, in the distorted cell with that orbital empty, since r²SCAN would spread it out, and moves with the conduction-band bottom from r²SCAN to HSE06. The level (0/−1) isn't settled, since if the localised electron comes out too deep, it comes out too near the conduction band. The crossing (+1/−1) doesn't depend on that, and lies 1.33 eV above the valence-band top.", "At a charge of +1, it has 6 S at 2.48 Å, where Hf had 6 S at 2.54 Å. At a charge of −1, with two unpaired electrons and 77% of the atoms' spin on one Nb, it has 6 S at 2.54 to 2.59 Å, where Hf had 6 S at 2.54 Å. At a charge of 0 the defect has the localised electron. 65% of its orbital is on one Nb, with 12% in all on two Hf nearby. The Nb's 6 bonds to S, of 2.48 Å, lengthen by between 0.01 and 0.06 Å.", "At a charge of 0 the defect can capture a hole from the valence-band top, which frees 1.06 eV. The atoms then move, by 2.0 amu^½ Å in mass-weighted distance, and give 0.30 eV to phonons, so the emission peaks at 0.75 eV. Of that relaxation, 0.15 eV is the correction for the cell's size, mostly for the ions' polarisation beyond it. The motion and its forces are only those within the cell. By the forces that set off that motion, the phonons' mean energy is 32 meV, and so the Huang–Rhys factor is 9.5. That makes the band 0.23 eV wide at half its height in the cold, and 0.31 eV at 300 K. The two states' parabolas cross 0.46 eV up, which is the classical barrier to capture without light. Any error in HSE06's gap passes into these energies. Stiff modes rule the phonons' mean energy, so the Huang–Rhys factor is a lower bound. In our tests in GaN, this method's emission peaks were 0.15 to 0.9 eV too low.", "These numbers aren't settled, and are only for information. Counted from the valence-band top, the runs put the level (0/−1) at 1.60 eV.", "With the Fermi level at the valence-band top, the formation energy is 6.93 eV at a charge of −3. By these runs that charge is never stable, and in a larger cell the defect may not keep it.", "With the Fermi level less than 0.29 eV above the valence-band top its energy is below zero, so it would form until it had pushed the Fermi level back.", "The charge 0 is stable by only 0.27 eV, which is within this method's error, so it may not be stable at all. Each charge's spin was chosen in PBEsol, at a k-point that splits degenerate levels, so a higher one may be the true one. Only the nearest neighbours are listed, so longer bonds may be left out.", "The remaining notes are on the crystal's structure and ground state.", "The crystal lies 7 meV per atom above another structure of this formula, in space group P-3m1."]}, "run_times": {"this_property": ["Our DFT code, r²SCAN single point, 2 runs (3 atoms): 3 s (196 k-points) and 4 s (500 k-points) on 4 vCPUs (AMD EPYC).", "Our DFT code, r²SCAN single point with band energies, 3 runs (3 atoms): from 5 s (196 k-points, bands at 16 k-points) to 6 s (196 k-points, bands at 99 k-points) on 4 vCPUs (AMD EPYC), summing to 16 s.", "Our DFT code, HSE06 single point with band energies (3 atoms, 256 k-points, bands at 3 k-points): 31 s on 16 vCPUs (AMD EPYC).", "Our DFT code, r²SCAN DFPT Γ-point phonons, permittivity and Born charges with their ground state (3 atoms, 242 k-points, further k-points of its own for the field's response): 21 s on 4 vCPUs (AMD EPYC).", "pydefect, finite-size charge corrections, 25 runs: 2 to 3 s each on 4 vCPUs, summing to 61 s.", "Its runs, timed or not, include those on the perfect crystal, and any on an element, but not those behind its hull of competing phases."]}}